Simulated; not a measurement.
{"formula": "Tl4GeSiSe6", "space_group": "P1", "property": "Bader charges", "method": {"name": "r²SCAN+rVV10, with Bader's analysis of the density", "program": "our DFT code", "known_error": "In our tests on over 100 crystals, our DFT code's and VASP's mean charges of an element differed by 0.01 e in the median, and by about 0.3 e at most, in perchlorates, where our DFT code's match a calculation with all the electrons."}, "notes": ["Sites are numbered by element in the order of the structure's list, and are given only where an element's atoms differ by 0.05 e or more.", "A Bader charge is not an oxidation state: in a salt it's usually smaller, and in an alloy it also counts how the atoms share the space.", "Our own script averages the atoms' charges, and gives any maximum of the density on a bond between two like atoms of a non-metal or metalloid to those atoms.", "The values leave out spin–orbit coupling.", "The remaining notes are on the crystal's structure and ground state.", "The gap in r²SCAN+rVV10 is typically 20 to 30% too narrow, by our tests."], "values": {"mean_charges_e": {"Tl": 0.57, "Ge": 1.0, "Si": 2.21, "Se": -0.92}, "charges_of_unlike_sites_e": {"Se1": -0.91, "Se2": -1.11, "Se3": -0.73, "Se4": -1.09, "Se5": -0.92, "Se6": -0.74}, "mean_basin_volumes_Å3": {"Tl": 31.0, "Ge": 15.2, "Si": 8.3, "Se": 32.9}}, "structure": {"cell": {"a": 6.885, "b": 6.84, "c": 8.713, "alpha": 91.09, "beta": 68.76, "gamma": 66.8}, "sites": [["Tl", "1a", 0, 0, 0], ["Tl", "1a", 0.1368, 0.2649, 0.4369], ["Tl", "1a", 0.6326, 0.6215, 0.2258], ["Tl", "1a", 0.7756, 0.8828, 0.6642], ["Ge", "1a", 0.4544, 0.4885, 0.6471], ["Si", "1a", 0.3177, 0.3938, 0.0164], ["Se", "1a", 0.1142, 0.4689, 0.8451], ["Se", "1a", 0.1291, 0.6552, 0.2442], ["Se", "1a", 0.3674, 0.8394, 0.6001], ["Se", "1a", 0.3998, 0.0559, 0.0654], ["Se", "1a", 0.6528, 0.4087, 0.8332], ["Se", "1a", 0.6538, 0.2158, 0.413]], "relaxed_in": "r²SCAN+rVV10", "starting_structure": "a calculated one from the Open Quantum Materials Database"}, "ground_state": {"method": "r²SCAN+rVV10", "program": "our DFT code", "energy_above_hull_meV_per_atom": 0, "magnetic_order": "none"}, "run_times": {"this_property": ["Our DFT code, r²SCAN+rVV10 single point with Bader charges (12 atoms, 120 k-points): 48 s on 16 vCPUs (Intel Xeon)."]}}